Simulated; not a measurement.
{"formula": "Ni2PtIn", "space_group": "I-4m2", "property": "electric field gradients and quadrupole couplings", "method": {"name": "r²SCAN", "program": "our DFT code", "known_error": "In our tests on 74 crystals, none a known magnet or with a U, 83 quadrupole couplings lay typically 10% from the measured ones, but small ones can be far off, and in four salts with nearly degenerate d orbitals Fe's Mössbauer splittings were mostly 1.6 to 3 times too large."}, "notes": ["The gradients are for atoms at rest. Vzz is the tensor's principal value of largest size. A coupling is the size of eQVzz/h, for the isotope's tabulated quadrupole moment Q (Stone, IAEA, INDC(NDS)-0833, 2021). A site's number counts its element's sites in the structure's order. The gradients are calculated with harder PAW data than usual, which can change the gradients at elements other than Pt by about a tenth.", "Spin–orbit coupling is left out, which can move the gradients at and beside Pt and In. In our tests it moved some heavy elements' by next to nothing, and Bi's in Bi₂Se₃ by over half.", "The gradient at Pt is what is left of large parts that cancel. In our repeats of gradients over 0.3 × 10²¹ V/m² that passed our other checks, our DFT code's and VASP's sizes differed by over a quarter at 3 of 36 sites of Pd and 12 of 55 of Pt.", "The gradients are those of the magnetic state, whose order, uneven filling of the orbitals or slight distortion can give a site a gradient or an asymmetry that the structure's symmetry forbids. Where it makes a site's atoms differ, the largest is given. An NQR line leaves out the hyperfine field of that order, which would split it.", "The remaining notes are on the crystal's structure and ground state.", "r²SCAN can give a metal moments that are too large, or that the real one lacks, and can choose the wrong order."], "caution": "Some of these results are doubtful; see the notes after them.", "structure": {"cell": {"a": 3.851, "c": 7.562}, "sites": [["Ni", "2a", 0, 0, 0], ["Ni", "2c", 0, 0.5, 0.25], ["Pt", "2b", 0, 0, 0.5], ["In", "2d", 0, 0.5, 0.75]], "relaxed_in": "r²SCAN", "starting_structure": "a calculated one from the Alexandria database"}, "values": {"sites": {"Ni1": {"Vzz_1e21_V_per_m2": 0.5, "asymmetry": 0.0, "isotope": "61Ni", "quadrupole_coupling_size_MHz": 1.95, "highest_NQR_line_MHz": 0.973}, "Ni2": {"Vzz_1e21_V_per_m2": 2.52, "asymmetry": 0.0, "isotope": "61Ni", "quadrupole_coupling_size_MHz": 9.85, "highest_NQR_line_MHz": 4.93}, "In": {"Vzz_1e21_V_per_m2": -3.19, "asymmetry": 0.0, "isotope": "115In", "quadrupole_coupling_size_MHz": 59.6, "highest_NQR_line_MHz": 9.94}}}, "ground_state": {"method": "r²SCAN", "program": "our DFT code", "energy_above_hull_meV_per_atom": 110, "magnetic_order": "ferromagnetic", "kind_of_order_is_decided_in_this_method": false}, "notes_on_the_results": {"notes": ["By Löwdin's projections, Pt's d orbitals hold 9.11 electrons, and dxy + dx²−y² − (dxz + dyz)/2 − dz² is 0.00, with z along the axis of Vzz. These counts move charge from anions to cations, so they compare only between sites with like neighbours, and to about 0.03 electron. A positive imbalance makes Vzz more positive, but uneven p orbitals, which aren't counted, often outweigh it.", "The gradient at Ni1 and Ni2 is less sure than the known error says. In our repeats of gradients over 0.3 × 10²¹ V/m² that passed our other checks, our DFT code's and VASP's sizes differed by over a quarter at 17 of 48 sites of Ni and 12 of 44 of Ir, against 4% of all others.", "At Ni1, Ni2 and In, a coarser mesh of k-points may change the gradient by up to a quarter, or by 0.04 × 10²¹ V/m² where it is small.", "The remaining notes are on the crystal's structure and ground state.", "Another structure of this formula, one built by analogy with a form of Ni₂PtGa, in space group P4/mmm, lies 25 meV per atom below the crystal.", "The magnetic order is undecided, since the lowest states are too close to rank with confidence."]}, "run_times": {"this_property": ["Our DFT code, r²SCAN single point with electric field gradients, 2 runs (4 atoms, spin-polarised, 800 eV cutoff): 1.9 min (6,615 k-points) and 3.5 min (18,000 k-points) on 16 vCPUs (Intel Xeon).", "Our DFT code, r²SCAN single point (4 atoms, 4,608 k-points, spin-polarised): 3.5 min on 4 vCPUs (Intel Xeon).", "Together these used 1.7 vCPU-hours."]}}